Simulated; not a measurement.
{"formula": "LaBi3O4I4", "space_group": "Amm2", "property": "refractive index and optical absorption", "method": {"name": "r²SCAN+rVV10 by independent particles, moved to HSE06's gap, without excitons, local fields, phonons or spin–orbit coupling", "program": "dft", "known_error": "In our tests on 54 crystals with direct gaps over 1.2 eV, it missed the refractive index measured below the gap by 3% on average, while Abbe numbers were about a quarter too high, and absorption near the edge was often only half the measured."}, "notes": ["Local fields would lower the index and the absorption most for light polarised perpendicular to its layers. In our tests on four layered semiconductors, that index less the one within the layers was 0.2 to 0.6 too high, so a large birefringence may be half the real one, and a small one many times too small or of the wrong sign. If p, d or f levels of Bi and I form a band edge, spin–orbit coupling mixes them, which can brighten a weak or forbidden transition, though not one that parity forbids, and can shrink the spread between polarisations. r²SCAN+rVV10 misplaces the f levels of La, so the transitions from or to them are unreliable.", "The onsets share the error of HSE06's gap. In our tests on 56 compounds of Tl, Pb or Bi, HSE06 without spin–orbit coupling missed the measured gap by 0.5 eV on average, and was usually too wide.", "Coordinates of k are in the reciprocal axes of the conventional cell.", "The remaining notes are on the crystal's structure and ground state.", "Without spin–orbit coupling, a wide gap in r²SCAN+rVV10 of an oxide of Bi is typically within about 10% of the measured edge of absorption.", "With spin–orbit coupling a gap in r²SCAN+rVV10 is usually too narrow, so it needn't be nearer the real one than the gap without."], "caution": "Some of these results are doubtful; see the notes after them.", "structure": {"cell": {"a": 4.035, "b": 8.05, "c": 18.473}, "sites": [["La", "2a", 0, 0, 0], ["Bi", "2a", 0, 0, 0.4934], ["Bi", "4e", 0.5, 0.2505, 0.3654], ["O", "2b", 0.5, 0, 0.431], ["O", "2b", 0.5, 0, 0.9304], ["O", "4d", 0, 0.2418, 0.4301], ["I", "2a", 0, 0, 0.2657], ["I", "2a", 0, 0, 0.7665], ["I", "4e", 0.5, 0.2491, 0.098]], "relaxed_in": "r²SCAN+rVV10", "starting_structure": "a calculated one, made by putting other elements into a structure from the Materials Project or the Crystallography Open Database and relaxing it with the learned potential PET-OMat"}, "values": {"refractive_index_at_long_wavelengths": 2.51, "electronic_permittivity": 6.29, "refractive_index_at_589_nm": 2.68, "refractive_index_at_589_nm_by_polarisation": {"along a": 2.76, "along b": 2.75, "along c": 2.52}, "birefringence_at_long_wavelengths": 0.194, "birefringence_at_589_nm": 0.246, "abbe_number": null, "onset_of_direct_absorption_at_1_per_μm_eV": 2.8, "onset_above_band_gap_eV": 0.33, "onset_of_direct_absorption_at_10_per_μm_eV": 3.78, "direct_absorption_at_589_nm_per_μm": 0, "efficiency_of_an_ideal_solar_cell_0.5_μm_thick_by_direct_absorption_percent": 6.2}, "ground_state": {"method": "r²SCAN+rVV10", "program": "dft", "energy_above_hull_meV_per_atom": 5, "magnetic_order": "none"}, "notes_on_the_results": {"notes": ["Every transition is moved up by 0.43 eV, which makes the least direct gap 2.48 eV, as in HSE06. That is also its band gap, to within 0.02 eV.", "The transition across r²SCAN+rVV10's least direct gap, at the zone-boundary point k = (0, 0, 1), is weak: its Kane energy 2|p|²/m is 0.02 eV, as a mean over polarisations (0.05 along a, 0.00 along b and 0.00 along c). The first transition at that point whose mean Kane energy is 1 eV or more lies 0.28 eV higher.", "Direct absorption that is under 1 per μm, but can still matter in a thick piece, begins at the least direct gap of 2.48 eV.", "Some polarisation reaches 1 per μm at 2.77 eV, and at 2.87 eV all of them do, a spread of 0.09 eV. By axis, it is first reached at 2.79 eV along a, 2.77 eV along b and 2.87 eV along c.", "Up to 9 eV, the mean ε₂, smoothed by 0.1 eV, has a peak of 11 at 5.7 eV.", "The mean index rises by 0.1580 from 656 to 486 nm, for an Abbe number of 10.6, which doesn't count, since the crystal absorbs at or near those wavelengths.", "Sunlight (AM1.5G) offers 6.6 mA/cm² above the band gap of 2.47 eV, of which a film 500 nm thick on a mirror, with no reflection at its front, absorbs 3.1. With only the radiative loss of a perfect absorber with that gap, a film's efficiency would be 6.2%.", "Spin–orbit coupling, which is left out, narrows the least direct gap by 0.56 eV, and may move the onsets by as much. The absorption at 589 nm could then be much stronger. A solar cell's efficiency could be far from this one."]}, "run_times": {"this_property": ["HSE06 single point with band energies (12 atoms, 32 k-points, bands at 2 k-points): 27 s on 16 vCPUs (Intel Xeon).", "r²SCAN+rVV10 single point with independent-particle optics (12 atoms, 60 k-points, 141 bands, k·p interpolation between the k-points): 98 s on 4 vCPUs (Intel Xeon).", "r²SCAN+rVV10 single point with independent-particle optics (12 atoms, 60 k-points, 1 k-point for the optics, 34 empty bands): 47 s on 4 vCPUs (AMD EPYC).", "Together these used 17 vCPU-minutes."]}}